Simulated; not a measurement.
{"formula": "Ag3NpF8", "space_group": "I4/mmm", "property": "relaxed structure and formation energy", "method": {"name": "r²SCAN", "program": "dft", "known_error": "On compounds of Pa to Cm in our tests, with or without rVV10, it missed over 50 measured formation enthalpies by 0.07 to 0.08 eV per atom and 147 volumes by 2.2% on average."}, "notes": ["A learned potential took the relaxation's first steps, and DFT finished it. No distortion of lower symmetry was looked for, except any that an order of spins or orbitals brings, so the crystal may be unstable against one.", "The values with spin–orbit coupling rest on a further run, with no atom moved and the spins started along c. All the others leave it out. With Pa to Cm we haven't tested the coupling's effect on the formation energy against measurement, and it can differ much between functionals and between programs.", "The hull is built from a list of measured and predicted phases of these elements, in the same method. Most of those were relaxed by a learned potential and then loosely by DFT, which in a few left the potential's cell as it was.", "In our tests the cohesive energies of 22 transition metals missed by 0.4 eV per atom on average, and a compound carries its elements' errors in proportion.", "In our tests the cohesive energies of Th to Cm missed by up to 1 eV per atom.", "The states at the Fermi level are averaged over about 0.1 eV.", "A label such as Ag1 counts that element's sites, in the structure's order.", "The formation energy is relative to fcc Ag, α-Np and F₂ molecules.", "Our list of phases has no other structure of this formula, so none was compared.", "A partly filled 5f shell has several states in r²SCAN, and a calculation can end in one that is up to 0.1 eV per atom above the lowest, with another gap and another ranking of the magnetic orders.", "The moments on neptunium are the spins alone, without the orbital moment, which opposes the spin and is usually as large or larger. The real moments on neptunium, and their order, may be quite different, or they may vanish.", "Neptunium has no stable isotope, so this crystal is radioactive.", "Without a U, r²SCAN can turn an insulating oxide or halide with moments into a metal.", "r²SCAN can give a metal moments that are too large, or that the real one lacks, and can choose the wrong order."], "caution": "Some of these results are doubtful; see the notes after them.", "values": {"formation_energy_eV_per_atom": -2.403, "energy_above_hull_meV_per_atom": 0, "cohesive_energy_eV_per_atom": 4.07, "band_gap_eV": 0.0, "states_at_fermi_level_per_eV_per_atom": 0.6, "unenhanced_sommerfeld_coefficient_mJ_per_K2_per_mol_of_atoms": 1.42, "density_g_per_cm3": 6.81, "volume_Å3_per_atom": 14.48, "magnetic_order": "ferromagnetic", "kind_of_order_is_decided_in_this_method": true, "net_moment_μB_per_formula_unit": 2.0, "formation_energy_with_spin_orbit_eV_per_atom": -2.409, "band_gap_with_spin_orbit_eV": 0.0, "states_at_fermi_level_with_spin_orbit_per_eV_per_atom": 0.67, "dimensions_of_bonding": 3, "is_polar": false, "nearest_neighbours_Å": {"Np–F": 2.23, "Ag–F": 2.48}, "neighbours": {"Ag1": "8 F at 2.48 Å [AgF₈ cube]", "Ag2": "8 F at 2.49 Å [AgF₈ cube]", "Np": "8 F at 2.23 Å [NpF₈ cube]", "F": "1 Np at 2.23 Å and 3 Ag (1 at 2.48 and 2 at 2.49 Å)"}, "shortest_distances_of_other_pairs_Å": {"Ag–Ag": 3.94, "Ag–Np": 3.94}, "lowest_mixture_of_other_formulas": [{"formula": "AgNpF6", "space_group": "P4_2/mcm", "share_of_atoms": 0.667, "formation_energy_eV_per_atom": -3.014, "structure_is_by_analogy": true}, {"formula": "AgF", "space_group": "P6_3/mmc", "share_of_atoms": 0.333, "formation_energy_eV_per_atom": -1.159, "structure_is_from": "our own calculations"}], "energy_above_that_mixture_meV_per_atom": -8}, "structure": {"cell": {"a": 5.578, "c": 11.17}, "sites": [["Ag", "2a", 0, 0, 0], ["Ag", "4d", 0, 0.5, 0.25], ["Np", "2b", 0, 0, 0.5], ["F", "16m", 0.2313, 0.2313, 0.3849]], "relaxed_in": "r²SCAN", "before_relaxation": {"source": "a calculated one, made by putting other elements into a structure from the Materials Project or the Crystallography Open Database and relaxing it with the learned potential PET-OMat", "space_group": "I4/mmm", "cell": {"a": 5.719, "c": 11.404}, "sites": [["Ag", "2a", 0, 0, 0], ["Ag", "4d", 0, 0.5, 0.25], ["Np", "2b", 0, 0, 0.5], ["F", "16m", 0.224, 0.224, 0.3878]]}}, "notes_on_the_results": {"notes": ["Through its 8 F, each Ag shares edges with 8 Ag and 4 Np. Through its 8 F, Np shares edges with 12 Ag.", "The AgF in the mixture lies 20 meV per atom below a measured form, which is in space group Fm-3m (COD 9008598).", "Its Fermi level lies about 0.2 eV below a gap of about 1.2 eV, with 1 hole between them for every 12 atoms. r²SCAN puts the filled 5f levels of neptunium too high and the empty ones too low, which can close a gap, and then makes its magnetic order unreliable."]}, "run_times": {"relaxation_and_ground_state": ["r²SCAN single point, 14 runs (12 atoms): from 12 s (75 k-points, spin-polarised) to 80 s (147 k-points, spin-polarised, light settings) on 4 vCPUs, summing to 7.6 min.", "r²SCAN single point, 6 runs (spin-polarised): from 21 s (24 atoms, 72 k-points, light settings) to 68 s (24 atoms, 108 k-points, light settings) on 16 vCPUs (Intel Xeon), summing to 3.6 min.", "r²SCAN relaxation, 4 runs (spin-polarised): from 56 s (12 atoms, 600 k-points, 2 steps) to 4.2 min (24 atoms, 300 k-points, 4 steps) on 16 vCPUs, summing to 8.9 min.", "r²SCAN single point with band energies, 2 runs (12 atoms, 600 k-points, spin-polarised): 32 s (bands at 114 k-points) and 41 s (bands at 23 k-points) on 16 vCPUs (Intel Xeon).", "r²SCAN single point with density of states (12 atoms, 147 k-points, 1,176-point k-mesh for the density of states, spin-polarised): 30 s on 16 vCPUs (Intel Xeon).", "r²SCAN+SOC single point with density of states (12 atoms, 147 k-points, 1,176-point k-mesh for the density of states): 2.3 min on 16 vCPUs (Intel Xeon).", "Together these used 4.9 vCPU-hours."]}}